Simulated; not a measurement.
{"formula": "PdZnInGa", "space_group": "I4mm", "property": "electric field gradients and quadrupole couplings", "method": {"name": "r²SCAN", "program": "our DFT code", "known_error": "In our tests on 74 crystals, 83 quadrupole couplings of various elements lay typically 10% from the measured ones, and within 25% four times in five, though small ones can be far off."}, "notes": ["The gradients are for atoms at rest. Vzz is the tensor's principal value of largest size. A coupling is the size of eQVzz/h, for the isotope's tabulated quadrupole moment Q (Stone, IAEA, INDC(NDS)-0833, 2021).", "Spin–orbit coupling is left out, which can move the gradients at and beside In. In our tests it moved some heavy elements' by next to nothing, and Bi's in Bi₂Se₃ by over half.", "The gradient at Pd is what is left of large parts that cancel. In our repeats of gradients over 0.3 × 10²¹ V/m² that passed our other checks, our DFT code's and VASP's sizes differed by over a quarter at 3 of 36 sites of Pd and 12 of 55 of Pt."], "caution": "Some of these results are doubtful; see the notes after them.", "values": {"sites": {"Pd": {"Vzz_1e21_V_per_m2": 2.4, "asymmetry": 0.0, "isotope": "105Pd", "quadrupole_coupling_size_MHz": 38.3, "highest_NQR_line_MHz": 11.5}, "Zn": {"Vzz_1e21_V_per_m2": -0.1, "asymmetry": 0.09, "isotope": "67Zn", "quadrupole_coupling_size_MHz": 0.307, "highest_NQR_line_MHz": 0.092}, "In": {"Vzz_1e21_V_per_m2": -7.35, "asymmetry": 0.0, "isotope": "115In", "quadrupole_coupling_size_MHz": 137, "highest_NQR_line_MHz": 22.9}, "Ga": {"Vzz_1e21_V_per_m2": -3.33, "asymmetry": 0.0, "Vzz_axis": "along c (towards a neighbouring In)", "isotope": "69Ga", "quadrupole_coupling_size_MHz": 13.8, "highest_NQR_line_MHz": 6.88}}}, "structure": {"cell": {"a": 3.086, "c": 15.169}, "sites": [["Pd", "2a", 0, 0, 0], ["Zn", "2a", 0, 0, 0.3995], ["In", "2a", 0, 0, 0.7712], ["Ga", "2a", 0, 0, 0.593]], "relaxed_in": "r²SCAN", "starting_structure": "a calculated one from the Alexandria database"}, "ground_state": {"method": "r²SCAN", "program": "our DFT code", "energy_above_hull_meV_per_atom": 109, "magnetic_order": "none"}, "notes_on_the_results": {"notes": ["By Löwdin's projections, Ga's p orbital along the axis of Vzz holds 0.81 electrons, and the two across it 0.66 each on average. These counts move charge from anions to cations, so they compare only between sites with like neighbours, and to about 0.03 electron. In our tests an imbalance of under 0.2 electron followed the gradient poorly.", "At Pd, Zn and In, a coarser mesh of k-points may change the gradient by up to a quarter, or by 0.04 × 10²¹ V/m² where it is small.", "The remaining notes are on the crystal's structure and ground state.", "The crystal's relaxation began in space group Cm with 4 atoms in the primitive cell, and ended within 0.03 Å of the higher symmetry of space group I4mm."]}, "run_times": {"this_property": ["Our DFT code, r²SCAN single point with electric field gradients, 2 runs (4 atoms): 37 s (5,408 k-points) and 88 s (14,256 k-points) on 16 vCPUs (Intel Xeon).", "Our DFT code, r²SCAN single point (4 atoms, 3,150 k-points): 27 s on 16 vCPUs (Intel Xeon).", "Together these used 41 vCPU-minutes."]}}